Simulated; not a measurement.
{"formula": "SmPd3S4", "space_group": "Pm-3n", "property": "plasma frequency and Fermi velocity", "method": {"name": "r²SCAN", "program": "Our DFT code and BoltzTraP2 26.3.1", "known_error": "In our tests on 28 metals, its plasma frequencies missed the measured ones by 13% in the median and were mostly too high, most of all in the magnets Fe and FeSn, at 1.7 and 2.6 times the measured."}, "notes": ["BoltzTraP2 interpolated the bands from 40 irreducible k-points. The sums over the Fermi surface are at 300 K, without spin–orbit coupling. The plasma frequency is Drude's, unscreened. All electrons are taken to have one mean free path λ, which isn't calculated. Correlations that make electrons heavier are left out.", "The remaining notes are on the crystal's structure and ground state.", "Sm is calculated as trivalent, with its 4f electrons held in the core, so their moment and levels are left out. Its PAW file is pslibrary's, regenerated with an added f projector that was set by agreement with VASP."], "values": {"plasma_frequency_eV": 2.35, "rms_fermi_velocity_1e5_m_per_s": 2.85, "resistivity_times_mean_free_path_1e-16_ohm_m2": 29.2}, "structure": {"cell": {"a": 6.706}, "sites": [["Sm", "2a", 0, 0, 0], ["Pd", "6c", 0.25, 0, 0.5], ["S", "8e", 0.25, 0.25, 0.25]], "relaxed_in": "r²SCAN", "starting_structure": "a calculated one from the Materials Project"}, "ground_state": {"method": "r²SCAN", "program": "our DFT code", "energy_above_hull_meV_per_atom": 0, "magnetic_order_without_4f_moments": "none"}, "notes_on_the_results": {"notes": ["On their own k-mesh, these sums have 0.49 states per eV and atom at the Fermi level."]}, "run_times": {"this_property": ["Our DFT code, r²SCAN single point with band energies (16 atoms, 256 k-points, bands at 19 k-points): 21 s on 4 vCPUs (AMD EPYC).", "Our DFT code, r²SCAN single point with band energies, 2 runs (16 atoms, 256 k-points): 10 s (bands at 40 k-points) and 31 s (bands at 320 k-points) on 16 vCPUs (AMD EPYC).", "BoltzTraP2, band interpolation and Boltzmann transport, 2 runs (16 atoms, 6 bands): 3 s (19 irreducible k-points) and 3 s (40 irreducible k-points) on 4 vCPUs (Intel Xeon).", "Together these used 13 vCPU-minutes."]}}